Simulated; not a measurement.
{"formula": "CuGa3As2Te2", "space_group": "P-4m2", "property": "surface energy and band edges", "of": {"face": "(1 1 4)", "termination": "CuGa3As2Te2, with CuGa3As2Te2 at 2.06 Å beneath it as cut"}, "method": {"name": "r²SCAN+rVV10 on a slab, with HSE06 for the band edges that are marked so", "program": "dft", "known_error": "In our tests on ten faces, ionisation energies were on average 0.4 eV off in HSE06 and 0.8 in r²SCAN, and up to 1.1 and 1.7 too low (MgO), and seven faces' affinities 0.3 and 0.4 eV off on average, and up to 0.9 and 1.2; the surface energy is untested."}, "notes": ["The cut breaks 4.2 Ga–As (2.47 Å), 2.1 Cu–Te (2.53 Å) and 2.1 Ga–Te (2.62 Å) bonds per nm², for the two new faces together.", "The slab is bare and stoichiometric. A learned potential (PET-OMat) chose its cut and starting positions, from which r²SCAN+rVV10 relaxed it, with its middle held. A reconstruction may have been missed.", "The remaining notes are on the crystal's structure and ground state.", "r²SCAN+rVV10 puts Cu's and Ag's filled d levels too high, so such a compound's gap is typically 0.6 to 1.1 eV too narrow, and can close.", "With spin–orbit coupling a gap in r²SCAN+rVV10 is usually too narrow, so it needn't be nearer the real one than the gap without."], "values": {"surface_energy_J_per_m2": 0.65, "ionisation_energy_eV": 4.66, "electron_affinity_eV": 4.26, "ionisation_energy_hse06_eV": 4.99, "electron_affinity_hse06_eV": 4.06, "gap_at_face_eV": 0.4, "tensile_surface_stress_averaged_over_directions_N_per_m": 0.6, "outer_atoms_move_out_from_slab_middle_A": {"Ga": {"least": -0.57, "greatest": -0.46}, "As": 0.15, "Te": {"least": 0.15, "greatest": 0.43}, "Cu": -0.5}}, "structure": {"cell": {"a": 4.098, "c": 11.733}, "sites": [["Cu", "1a", 0, 0, 0], ["Ga", "1d", 0, 0, 0.5], ["Ga", "2f", 0.5, 0.5, 0.2653], ["As", "2g", 0, 0.5, 0.3822], ["Te", "2g", 0, 0.5, 0.8742]], "relaxed_in": "r²SCAN+rVV10", "starting_structure": "a calculated one, made by putting other elements into a structure from the Materials Project or the Crystallography Open Database and relaxing it with the learned potential PET-OMat", "slab": {"atoms": 64, "thickness_A": 16.5, "surface_cell": {"a": 5.8, "b": 16.49, "gamma": 90.0}}}, "ground_state": {"method": "r²SCAN+rVV10", "program": "dft", "energy_above_hull_meV_per_atom": 16, "magnetic_order": "none"}, "notes_on_the_results": {"notes": ["The values leave out spin–orbit coupling, which takes the crystal's gap from 0.40 to 0.28 eV, and can move both band edges."]}, "run_times": {"this_property": ["The learned potential PET-OMat, first guess at the structure, which DFT may not use (8 atoms): 8 s on 4 vCPUs (AMD EPYC).", "The learned potential PET-OMat, screening and relaxations of candidate slabs, 4 runs (at most 128 atoms): from 27 s (1 face) to 3.5 min (14 faces) on 16 vCPUs, summing to 5.3 min.", "r²SCAN+rVV10 relaxation in a fixed cell (16 atoms, 16 k-points, cell with vacuum, 5 steps): 25 s on 4 vCPUs (Intel Xeon 6975P-C).", "r²SCAN+rVV10 relaxation in a fixed cell, 6 runs (cell with vacuum): from 43 s (32 atoms, 16 k-points, 5 steps) to 4.0 min (40 atoms, 36 k-points, 6 steps) on 16 vCPUs (AMD EPYC), summing to 11 min.", "r²SCAN+rVV10 single point, 9 runs: from 13 s (16 atoms, 9 k-points, cell with vacuum) to 3.8 min (8 atoms, 1,190 k-points) on 4 vCPUs, summing to 8.3 min.", "r²SCAN+rVV10 single point, 12 runs (cell with vacuum): from 19 s (40 atoms, 3 k-points) to 2.8 min (40 atoms, 70 k-points) on 16 vCPUs (AMD EPYC), summing to 17 min.", "r²SCAN+rVV10 single point with band energies, 2 runs (cell with vacuum): 41 s (32 atoms, 25 k-points, bands at 17 k-points) and 4.1 min (64 atoms, 10 k-points, bands at 18 k-points) on 16 vCPUs (AMD EPYC).", "r²SCAN+rVV10 single point with band energies (8 atoms, 147 k-points, bands at 1 k-point): 10 s on 4 vCPUs (AMD EPYC).", "HSE06 single point with band energies (8 atoms, 147 k-points, bands at 3 k-points): 2.0 min on 16 vCPUs (Intel Xeon).", "HSE06 single point, 4 runs: from 61 s (8 atoms, 147 k-points) to 79 min (40 atoms, 3 k-points, cell with vacuum) on 16 vCPUs, summing to 96 min.", "Together these used 37 vCPU-hours.", "These runs were for 5 cuts of its faces together."]}}